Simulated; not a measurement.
{"formula": "Ce2PaO6", "space_group": "Immm", "property": "relaxed structure and formation energy", "method": {"name": "r²SCAN", "program": "dft", "known_error": "On compounds of Pa to Cm in our tests, with or without rVV10, it missed over 50 measured formation enthalpies by 0.07 to 0.08 eV per atom and 147 volumes by 2.2% on average. Its competing phases and elements may have used any of our builds. Put on one zero, their energies agreed within 0.13 meV per atom in nine of ten, but about one magnetic run in fifty ended in another state."}, "notes": ["A learned potential took the relaxation's first steps, and DFT finished it. No distortion of lower symmetry was looked for, except any that an order of spins or orbitals brings, so the crystal may be unstable against one.", "The values with spin–orbit coupling rest on a further run, with no atom moved and the spins started along c. All the others leave it out. With Pa to Cm we haven't tested the coupling's effect on the formation energy against measurement, and it can differ much between functionals and between programs.", "The hull is built from a list of measured and predicted phases of these elements, in the same method. Most of those were relaxed by a learned potential and then loosely by DFT, which in a few left the potential's cell as it was.", "In our tests the cohesive energies of Th to Cm missed by up to 1 eV per atom.", "The states at the Fermi level are averaged over about 0.1 eV.", "A label such as O1 counts that element's sites, in the structure's order.", "The formation energy is relative to fcc Ce, tetragonal Pa and O₂ molecules.", "Few compounds of Pa have been made, so a missing competing phase is likelier than usual.", "r²SCAN leaves the 4f electron of trivalent Ce at the Fermi level, which can make an insulator a metal. A partly filled 4f shell has several states in r²SCAN, and a calculation can end in one that is up to 0.1 eV per atom above the lowest.", "Protactinium has no stable isotope, so this crystal is radioactive.", "Without a U, r²SCAN can turn an insulating oxide or halide with moments into a metal.", "r²SCAN can give a metal moments that are too large, or that the real one lacks, and can choose the wrong order.", "The moment on Ce is the spin alone, without the orbital moment, which opposes the spin and is usually larger."], "caution": "Some of these results are doubtful; see the notes after them.", "structure": {"cell": {"a": 3.888, "b": 5.48, "c": 11.498}, "sites": [["Ce", "4i", 0, 0, 0.3331], ["Pa", "2a", 0, 0, 0], ["O", "4h", 0, 0.2641, 0.5], ["O", "8l", 0, 0.243, 0.1598]], "relaxed_in": "r²SCAN", "before_relaxation": {"source": "a calculated one from the Alexandria database", "space_group": "Immm", "cell": {"a": 3.887, "b": 5.495, "c": 11.57}, "sites": [["Ce", "4i", 0, 0, 0.3329], ["Pa", "2a", 0, 0, 0], ["O", "4h", 0, 0.2632, 0.5], ["O", "8l", 0, 0.243, 0.1601]]}}, "values": {"formation_energy_eV_per_atom": -3.915, "energy_above_hull_meV_per_atom": 0, "cohesive_energy_eV_per_atom": 7.4, "band_gap_eV": 0.0, "states_at_fermi_level_per_eV_per_atom": 0.52, "unenhanced_sommerfeld_coefficient_mJ_per_K2_per_mol_of_atoms": 1.23, "density_g_per_cm3": 8.23, "volume_Å3_per_atom": 13.61, "magnetic_order": "ferromagnetic", "kind_of_order_is_decided_in_this_method": false, "net_moment_μB_per_formula_unit": 1.0, "formation_energy_with_spin_orbit_eV_per_atom": -3.925, "band_gap_with_spin_orbit_eV": 0.0, "states_at_fermi_level_with_spin_orbit_per_eV_per_atom": 0.77, "dimensions_of_bonding": 3, "is_polar": false, "nearest_neighbours_Å": {"Pa–O": 2.27, "Ce–O": 2.4}, "neighbours": {"Ce": "8 O at 2.40 Å [CeO₈ cube]", "Pa": "8 O (4 at 2.27 and 4 at 2.33 Å) [PaO₈ cube]", "O1": "2 Pa at 2.33 Å and 2 Ce at 2.40 Å", "O2": "1 Pa at 2.27 Å and 3 Ce at 2.40 Å"}, "shortest_distances_of_other_pairs_Å": {"Ce–Pa": 3.83, "Ce–Ce": 3.84, "Pa–Pa": 3.89}, "lowest_mixture_of_other_formulas": [{"formula": "Ce3Pa2O10", "space_group": "P-1", "share_of_atoms": 0.556, "formation_energy_eV_per_atom": -3.943, "structure_is_by_analogy": true}, {"formula": "Ce3PaO8", "space_group": "Pm-3m", "share_of_atoms": 0.444, "formation_energy_eV_per_atom": -3.87, "structure_is_from": "Alexandria"}], "energy_above_that_mixture_meV_per_atom": -4}, "notes_on_the_results": {"notes": ["Through its 8 O, Ce shares edges with 7 Ce and 5 Pa. Through its 8 O, Pa shares edges with 10 Ce and 2 Pa.", "Another structure of this formula, one built by analogy with a form of Ce₂ThO₆, in space group P-3m1, lies 3 meV per atom above the crystal, which counts as a tie, and has nearly the same volume.", "The relaxed crystal is itself among the listed phases, one built by analogy.", "The magnetic order is undecided, since the lowest states are too close to rank with confidence.", "Spin–orbit coupling's change in the states at the Fermi level is so large that it may come from a sharp peak in the density of states, and is then unreliable."]}, "run_times": {"relaxation_and_ground_state": ["The learned potential PET-MAD, first guess at the structure, which DFT may not use (9 atoms): 12 s on 4 vCPUs (AMD EPYC).", "r²SCAN single point, 6 runs (9 atoms): from 12 s (72 k-points, spin-polarised) to 31 s (480 k-points, spin-polarised, light settings) on 4 vCPUs (Intel Xeon), summing to 2.1 min.", "r²SCAN single point, 11 runs (spin-polarised): from 16 s (18 atoms, 120 k-points, light settings) to 2.6 min (36 atoms, 120 k-points, light settings) on 16 vCPUs (Intel Xeon), summing to 6.6 min.", "r²SCAN relaxation, 4 runs (spin-polarised): from 20 s (9 atoms, 320 k-points, 6 steps) to 31 s (9 atoms, 960 k-points, 5 steps) on 16 vCPUs (Intel Xeon), summing to 1.8 min.", "r²SCAN single point (18 atoms, 144 k-points, spin-polarised, light settings): 53 s on 16 vCPUs (AMD EPYC).", "r²SCAN single point with band energies, 3 runs (9 atoms, 960 k-points, spin-polarised): from 22 s (bands at 307 k-points) to 24 s (bands at 26 k-points) on 16 vCPUs (Intel Xeon), summing to 69 s.", "r²SCAN single point with density of states (9 atoms, 144 k-points, 1,152-point k-mesh for the density of states, spin-polarised): 8 s on 16 vCPUs (AMD EPYC).", "r²SCAN+SOC single point with density of states (9 atoms, 144 k-points, 1,152-point k-mesh for the density of states): 30 s on 16 vCPUs (Intel Xeon).", "Together these used 3.1 vCPU-hours."]}}